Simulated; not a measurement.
{"formula": "BaPt2P3", "space_group": "P2_1/c", "property": "point defect", "of": {"defect": "interstitial H"}, "method": {"name": "DD-RSH-CAM supercell at one k-point, with the atoms held where r²SCAN left them after a search in PBEsol, and corrected for its size", "program": "VASP 6.6.1, with our DFT code for the band gap and the permittivities, and pydefect 0.10.1 for the correction", "known_error": "Hydrogen's levels were 0.13 eV from measured ones on average in eight semiconductors."}, "notes": ["Charges from +1 to −1 were calculated, in a supercell of 48 atoms whose images lie 10.2 Å apart. There, at one mean-value k-point, away from Γ, VASP relaxed twelve defect structures with PBEsol, and then, with r²SCAN, the best at each charge that the defect held. A relaxation stops, often at its first step in the second functional, once it is predicted to gain under 4 meV more in the first or 8 meV in the second, and that gain is counted. One that runs out of steps may have up to 50 meV left. The size correction (after Kumagai and Oba) uses a static permittivity of 20 to 36 by axis.", "VASP then ran DD-RSH-CAM on four of the defect's structures and on the perfect cell, with the atoms held. Those are the states that were stable in r²SCAN or might become so, and the hybrid hasn't tested any other charge. The valence-band top is the perfect cell's highest level, moved by r²SCAN's step from its k-point to the true top, and the gap of 0.5 eV is DD-RSH-CAM's by our DFT code. These values leave out spin–orbit coupling, which hardly changes the ground state's gap. DD-RSH-CAM's share of exact exchange falls from 100% at short range to 6% at long range, which is the inverse of the crystal's electronic permittivity, and is half way between at 0.4 Å. Where a band edge is made of d levels whose shell isn't full, DD-RSH-CAM's gap can be far too wide: by 1 to 3 eV in the monoxides from MnO to NiO (Liu et al., 2020, J. Phys.: Condens. Matter 32, 015502). In our tests it is 0.7 eV too wide in TiO₂, whose shell is empty, and in LiCoO₂, whose cobalt has no moment, it is 6.5 eV where HSE06 gives 4.2.", "This method can miss carriers that trap themselves on low-spin Co in its oxides, so it may miss one on Pt here, and a shallow level may in truth be deep.", "Only its likeliest places were calculated, so a lower one may have been missed. Only the nearest neighbours are listed, so longer bonds may be left out.", "A shallow level's depth isn't the hybrid's own, since the model takes its mass and permittivity from the study in r²SCAN."], "caution": "Some of these results are doubtful; see the notes after them.", "structure": {"cell": {"a": 8.365, "b": 5.802, "c": 11.7, "beta": 106.78}, "sites": [["Ba", "4e", 0.2403, 0.0861, 0.3521], ["Pt", "2a", 0, 0, 0], ["Pt", "2b", 0.5, 0, 0], ["Pt", "4e", 0.3384, 0.5161, 0.1613], ["P", "4e", 0.0693, 0.1207, 0.5699], ["P", "4e", 0.2757, 0.6158, 0.5829], ["P", "4e", 0.4551, 0.1522, 0.1746]], "relaxed_in": "r²SCAN", "starting_structure": "a calculated one from the Materials Project"}, "values": {"host_band_gap_eV": 0.49, "stable_charges": [1, 0], "transition_levels": [{"charges": "+1/0", "above_valence_band_eV": 0.48, "below_conduction_band_eV": 0.01, "kind": "shallow donor"}]}, "ground_state": {"method": "r²SCAN", "program": "our DFT code", "energy_above_hull_meV_per_atom": 0, "magnetic_order": "none"}, "notes_on_the_results": {"notes": ["As the Fermi level rises through the gap, the defect's charge goes from +1 to 0. (+1/0) is shallow: no deeper state of its electron was found, and a hydrogen-like model with a calculated band mass of 0.59 free-electron masses binds it by roughly 0.01 eV. No negative state was found to be stable in the gap (though the crossing (+1/−1) lies only 0.25 eV inside the conduction band).", "Counting from the valence-band top, the study from r²SCAN's energies, in HSE06's gap of 0.5 eV, has (+1/0) shallow, about 0.01 eV from the conduction-band bottom by a hydrogen-like model.", "At a charge of +1, it has 1 P at 1.43 Å.", "These further numbers aren't settled. Another state at a charge of 0 isn't counted, since some of the charge is in a band. If it is counted, then by DD-RSH-CAM's own states, at +1, 0 and −1, (+1/0) lies 0.04 eV inside the conduction band. The energy of so spread an electron depends on the cell. At its one k-point, the perfect crystal's lowest empty level lies 0.32 eV above the conduction-band bottom, and the electron gains up to 0.11 eV by exchange with itself.", "The remaining notes are on the crystal's structure and ground state.", "In r²SCAN, a gap as narrow as this crystal's is often half the real one, or less."]}, "run_times": {"this_property": ["Our DFT code, r²SCAN DFPT permittivity and Born charges with their ground state (24 atoms, 80 k-points, further k-points of its own for the field's response): 6.3 min on 16 vCPUs (AMD EPYC).", "Our DFT code, RPA@r²SCAN dielectric matrix at one q-point with its ground state (24 atoms, 2 k-points, 2,268 empty bands, 100 eV screening cutoff): 1.8 min on 16 vCPUs (AMD EPYC).", "Our DFT code, DD-RSH-CAM single point (24 atoms, 36 k-points): 5.4 min on 32 vCPUs (AMD EPYC).", "Our DFT code, DD-RSH-CAM's screened stand-in single point with band energies, 5 runs (24 atoms, 36 k-points): from 8.2 min (bands at 6 k-points) to 12 min (bands at 15 k-points) on 32 vCPUs (AMD EPYC), summing to 53 min.", "Our DFT code, r²SCAN single point (24 atoms, 18 k-points): 16 s on 4 vCPUs (AMD EPYC).", "Our DFT code, HSE06 single point with band energies, 3 runs (24 atoms, 36 k-points): from 7.2 min (bands at 6 k-points) to 9.8 min (bands at 14 k-points) on 32 vCPUs (AMD EPYC), summing to 27 min.", "Our DFT code, r²SCAN single point with band energies (24 atoms, 36 k-points, bands at 4 k-points): 9 s on 16 vCPUs (AMD EPYC).", "Our DFT code, r²SCAN DFPT Γ-point phonons, permittivity and Born charges with their ground state (24 atoms, 80 k-points, further k-points of its own for the field's response): 12 min on 16 vCPUs (AMD EPYC).", "pydefect, finite-size charge corrections, 14 runs: 2 to 3 s each on 4 vCPUs, summing to 31 s.", "Its runs, timed or not, include those on the perfect crystal, and the semilocal search for the defect's structures."]}}